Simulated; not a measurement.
{"series": "Ions by the loss of NiPr2 from In(NiPr2)X2, in the gas", "what_changes": "the ligand X", "about": "These values are gathered from the members' own records, and the series may have further members that aren't given here. A pair of members is compared in the methods that have both. The methods disagree on it if two put it in opposite orders, each by more than any stated margin, and it's otherwise too close to tell if one is within that margin. Signs are counted likewise. A percentage is null where the mean size is within the margin. Agreement between methods doesn't show that they're right.", "quantities": [{"quantity": "the threshold at 0 K of dissociative attachment, with the electron on what is lost, in eV", "methods_and_checks": ["A threshold is the least energy that an electron has to bring for the parts at rest, with no barrier or resonance calculated, and a negative one means that the step gives out energy. Single points in PySCF, in a triple-zeta basis with diffuse functions (quadruple zeta for CCSD(T)), on ωB97X-D3(BJ) structures, with a shared spin–orbit shift and, unless the value is vertical, zero-point energy. A member may never have been made. Each ion has the lowest form that any start reached. Other isomers weren't searched for, and may lie lower. Thresholds of attachment aren't checked against measurements."], "members": [{"member": "e⁻ + InH2(NiPr2) → InH2 + NiPr2⁻ (X = H)", "ωB97M-V": 1.94, "PBE0-D3(BJ)": 1.89, "r²SCAN-D4": 1.76, "B2GP-PLYP-D3(BJ)": 2.04}, {"member": "e⁻ + InMe2(NiPr2) → InMe2 + NiPr2⁻ (X = Me)", "ωB97M-V": 1.95, "PBE0-D3(BJ)": 1.87, "r²SCAN-D4": 1.72, "B2GP-PLYP-D3(BJ)": 1.99}, {"member": "e⁻ + InCl2(NiPr2) → InCl2 + NiPr2⁻ (X = Cl)", "ωB97M-V": 1.72, "PBE0-D3(BJ)": 1.64, "r²SCAN-D4": 1.48, "B2GP-PLYP-D3(BJ)": 1.77}], "agreement": {"margin": 0.05, "all methods": {"on_each_member's_sign": {"agree": 3, "disagree": 0}, "on_each_pair's_order": {"agree": 2, "disagree": 0, "too_close_to_tell": 1}}, "PBE0-D3(BJ) against ωB97M-V": {"on_each_member's_sign": {"agree": 3, "disagree": 0}, "on_each_pair's_order": {"agree": 2, "disagree": 0, "too_close_to_tell": 1}, "mean_difference": -0.07, "mean_absolute_difference_as_percent_of_the_mean_size": 3.7, "mean_absolute_difference_in_changes_between_members_as_percent_of_their_mean_size": 13.0}, "r²SCAN-D4 against ωB97M-V": {"on_each_member's_sign": {"agree": 3, "disagree": 0}, "on_each_pair's_order": {"agree": 2, "disagree": 0, "too_close_to_tell": 1}, "mean_difference": -0.217, "mean_absolute_difference_as_percent_of_the_mean_size": 11.6, "mean_absolute_difference_in_changes_between_members_as_percent_of_their_mean_size": 26.1}, "B2GP-PLYP-D3(BJ) against ωB97M-V": {"on_each_member's_sign": {"agree": 3, "disagree": 0}, "on_each_pair's_order": {"agree": 2, "disagree": 0, "too_close_to_tell": 1}, "mean_difference": 0.0633, "mean_absolute_difference_as_percent_of_the_mean_size": 3.4, "mean_absolute_difference_in_changes_between_members_as_percent_of_their_mean_size": 26.1}}}, {"quantity": "the threshold at 0 K of dissociative ionisation, in eV", "methods_and_checks": ["A threshold is the least energy that an electron has to bring for the parts at rest, with no barrier or resonance calculated, and a negative one means that the step gives out energy. Single points in PySCF, in a triple-zeta basis with diffuse functions (quadruple zeta for CCSD(T)), on ωB97X-D3(BJ) structures, with a shared spin–orbit shift and, unless the value is vertical, zero-point energy. A member may never have been made. Each ion has the lowest form that any start reached. Other isomers weren't searched for, and may lie lower. The check that follows covers only the members that are marked as within it. On 16 measured thresholds of dissociative ionisation (of halomethanes, three hydrides and three carbonyls), ωB97M-V is off by a mean of 0.25 eV (2.1%), which passes the limit of 3% that was set beforehand, as do its trends."], "members": [{"member": "e⁻ + InH2(NiPr2) → InH2⁺ + NiPr2 + 2 e⁻ (X = H)", "ωB97M-V": 9.34, "PBE0-D3(BJ)": 9.23, "r²SCAN-D4": 9.21, "B2GP-PLYP-D3(BJ)": 9.42}, {"member": "e⁻ + InMe2(NiPr2) → InMe2⁺ + NiPr2 + 2 e⁻ (X = Me)", "ωB97M-V": 8.5, "PBE0-D3(BJ)": 8.31, "r²SCAN-D4": 8.27, "B2GP-PLYP-D3(BJ)": 8.51}, {"member": "e⁻ + InCl2(NiPr2) → InCl2⁺ + NiPr2 + 2 e⁻ (X = Cl)", "ωB97M-V": 10.55, "PBE0-D3(BJ)": 10.42, "r²SCAN-D4": 10.38, "B2GP-PLYP-D3(BJ)": 10.64}], "agreement": {"margin": 0.05, "all methods": {"on_each_member's_sign": {"agree": 3, "disagree": 0}, "on_each_pair's_order": {"agree": 3, "disagree": 0}}, "PBE0-D3(BJ) against ωB97M-V": {"on_each_member's_sign": {"agree": 3, "disagree": 0}, "on_each_pair's_order": {"agree": 3, "disagree": 0}, "mean_difference": -0.143, "mean_absolute_difference_as_percent_of_the_mean_size": 1.5, "mean_absolute_difference_in_changes_between_members_as_percent_of_their_mean_size": 3.9}, "r²SCAN-D4 against ωB97M-V": {"on_each_member's_sign": {"agree": 3, "disagree": 0}, "on_each_pair's_order": {"agree": 3, "disagree": 0}, "mean_difference": -0.177, "mean_absolute_difference_as_percent_of_the_mean_size": 1.9, "mean_absolute_difference_in_changes_between_members_as_percent_of_their_mean_size": 4.9}, "B2GP-PLYP-D3(BJ) against ωB97M-V": {"on_each_member's_sign": {"agree": 3, "disagree": 0}, "on_each_pair's_order": {"agree": 3, "disagree": 0}, "mean_difference": 0.06, "mean_absolute_difference_as_percent_of_the_mean_size": 0.6, "mean_absolute_difference_in_changes_between_members_as_percent_of_their_mean_size": 3.9}}}, {"quantity": "the threshold at 0 K of dissociative attachment, with the electron on what remains, in eV", "methods_and_checks": ["A threshold is the least energy that an electron has to bring for the parts at rest, with no barrier or resonance calculated, and a negative one means that the step gives out energy. Single points in PySCF, in a triple-zeta basis with diffuse functions (quadruple zeta for CCSD(T)), on ωB97X-D3(BJ) structures, with a shared spin–orbit shift and, unless the value is vertical, zero-point energy. A member may never have been made. Each ion has the lowest form that any start reached. Other isomers weren't searched for, and may lie lower. Thresholds of attachment aren't checked against measurements."], "members": [{"member": "e⁻ + InH2(NiPr2) → InH2⁻ + NiPr2 (X = H)", "ωB97M-V": 1.32, "PBE0-D3(BJ)": 1.21, "r²SCAN-D4": 1.1, "B2GP-PLYP-D3(BJ)": 1.45}, {"member": "e⁻ + InMe2(NiPr2) → InMe2⁻ + NiPr2 (X = Me)", "ωB97M-V": 1.46, "PBE0-D3(BJ)": 1.35, "r²SCAN-D4": 1.21, "B2GP-PLYP-D3(BJ)": 1.5}, {"member": "e⁻ + InCl2(NiPr2) → InCl2⁻ + NiPr2 (X = Cl)", "ωB97M-V": -0.85, "PBE0-D3(BJ)": -0.94, "r²SCAN-D4": -1.06, "B2GP-PLYP-D3(BJ)": -0.84}], "agreement": {"margin": 0.05, "all methods": {"on_each_member's_sign": {"agree": 3, "disagree": 0}, "on_each_pair's_order": {"agree": 2, "disagree": 0, "too_close_to_tell": 1}}, "PBE0-D3(BJ) against ωB97M-V": {"on_each_member's_sign": {"agree": 3, "disagree": 0}, "on_each_pair's_order": {"agree": 3, "disagree": 0}, "mean_difference": -0.103, "mean_absolute_difference_as_percent_of_the_mean_size": 8.5, "mean_absolute_difference_in_changes_between_members_as_percent_of_their_mean_size": 0.9}, "r²SCAN-D4 against ωB97M-V": {"on_each_member's_sign": {"agree": 3, "disagree": 0}, "on_each_pair's_order": {"agree": 3, "disagree": 0}, "mean_difference": -0.227, "mean_absolute_difference_as_percent_of_the_mean_size": 18.7, "mean_absolute_difference_in_changes_between_members_as_percent_of_their_mean_size": 1.7}, "B2GP-PLYP-D3(BJ) against ωB97M-V": {"on_each_member's_sign": {"agree": 3, "disagree": 0}, "on_each_pair's_order": {"agree": 2, "disagree": 0, "too_close_to_tell": 1}, "mean_difference": 0.06, "mean_absolute_difference_as_percent_of_the_mean_size": 5.0, "mean_absolute_difference_in_changes_between_members_as_percent_of_their_mean_size": 5.2}}}]}